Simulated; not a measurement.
{"title": "Si₂Cl₆(g) → SiCl₃* + SiCl₃*, at two neighbouring rebonded atoms at a step's foot (bare Si and bare Si) on otherwise H-covered Si(001)-2×1 with rebonded SB steps", "sort": "dissociative adsorption", "process": "epitaxy on Si from the vapour, or its doping, pretreatment or contamination", "equation": "Si₂Cl₆(g) → SiCl₃* + SiCl₃*", "surface": "H-covered Si(001)-2×1 with rebonded SB steps: a strip of the top layer, three dimers long, that repeats every eight surface spacings. The steps cross its dimer rows, and the lower terrace's first atoms are bonded to their edges. Each dangling bond bears H, except at the reacting site. The site is two neighbouring rebonded atoms at a step's foot (Si and Si), which are bare. What it costs to uncover a site isn't counted. In the equation, * marks a group on the surface.", "molecules": ["hexachlorodisilane"], "series": [{"series": "dissociative adsorption, as the face changes (reaction: Si₂Cl₆(g) → SiCl₃* + SiCl₃*; crystal: Si; cover of the other sites: H)", "what_changes": "the face", "here": "(001)-2×1 with rebonded SB steps, at two neighbouring rebonded atoms at a step's foot (bare Si and bare Si)"}, {"series": "dissociative adsorption, as the reaction changes (crystal: Si; face: (001)-2×1 with rebonded SB steps; cover of the other sites: H; at two neighbouring rebonded atoms at a step's foot (bare Si and bare Si))", "what_changes": "the reaction", "here": "Si₂Cl₆(g) → SiCl₃* + SiCl₃*"}], "method": {"slab": "The slab has 7 atomic layers, and was built at the bulk's r²SCAN+rVV10 lattice constants. Its lowest two layers are held, as is the underside's ending of H. The top's reconstruction and cover were chosen, and weren't tested against others. For this record DFT relaxed all but the 128 held atoms of the slab's 294 (Si₂₀₄H₉₀), in a periodic cell of 15.37 by 30.75 Å at 90° (4.73 nm²) that is 25 Å high.", "dft": "Plane-wave PAW DFT in our DFT code, with a cutoff of 510 eV (around which the plane waves fade out), the single k-point (0.25, 0.25), Gaussian smearing of 0.02 eV and a dipole correction. Each gas is one molecule in a box, at the same cutoff. Structures were converged on r²SCAN+rVV10's own forces, to 0.03 eV/Å unless a doubt says otherwise, by our optimiser, in which a learned potential only chooses the next point. Each energy is then a single point with a search for lower electronic states, magnetic ones included. The values in HSE06-D3(BJ), rev-vdW-DF2, RPBE and ωB97M-V are such single points on r²SCAN+rVV10's structures, and not those methods' own minima or saddles. RPBE has no dispersion term, so can put a state that dispersion binds, as it does a large adsorbed molecule, far too high.", "search": "Paths were searched with the potential PET-MAD (PET-MAD-S 1.6, learned from r²SCAN without spin), with D3(BJ) added. From 2 choices of reacting atoms it relaxed 285 poses with the bonds half made, tried to climb from 3 of them to saddles, and drove the bonds from 78 other starts, and found 6 paths, repeats included. One of the lowest paths was then tried in DFT. A path, or another reaction altogether, may exist.", "zero_point_terms": "They are harmonic, from the vibrations of 15 atoms at and around the reacting bonds, with all the others held. Each is for r²SCAN+rVV10's own states, and needn't suit a method whose value is between others."}, "known_errors": ["This sort of step missed our check against measurements. Against 3 measured activation energies of hydrides' and HCl's sticking on Si(001) and Ge(001), with zero-point terms added and the lowest of our mechanisms for each, r²SCAN+rVV10 was off by 0.33 eV on average (98% of their mean size), and too low in each. On the same structures the error was 0.26 eV (77%) in HSE06-D3(BJ), 0.21 eV (62%) in rev-vdW-DF2, 0.19 eV (57%) in RPBE. An apparent activation energy of sticking is only a rough measure of the saddle's energy from the gas.", "In 94 random steps of this kind, a second search with two to four times the tries found a path more than 0.1 eV lower, or one with no barrier, in 6, where barriers averaged 1.0 eV. Six slower ones hadn't ended, and neither search can find a mechanism that wasn't among its routes.", "On our structures, mostly of non-metals, VASP's single points repeated 133 of r²SCAN+rVV10's barriers to 0.008 eV on average (1% of their mean size), and 159 reaction energies to 0.012 eV (1%). A finer k-mesh moved such values by under 0.01 eV on average (under 1%), and by 0.17 eV at most.", "Energies are electronic ones, extrapolated to no smearing, with no zero-point, thermal or entropy terms and no spin–orbit coupling. They hold for this slab and coverage, and the slab's size wasn't varied for this case."], "reacting_bonds": {"where_the_product's_search_began": "SiCl₃ goes to a surface Si atom and SiCl₃ to the other", "bonds_to_form": ["Si295–Si24", "Si296–Si23"], "bonds_to_break": ["Si295–Si296"]}, "outcome": "No path for this step was found, so the barrier is unknown. One search ended thus: “The search hadn't ended after 296 DFT calculations.” The product is the lowest that a separate search with the potential found, relaxed by DFT.", "values": [{"quantity": "barrier", "definition": "No path was found.", "eV": null}, {"quantity": "adsorption energy", "definition": "The energy of the adsorbed complex less that of the reactants apart. It's negative where the gas binds. In that state Si23–Si296 formed already, though none of the step's bonds has parted. Only places near the reacting sites were searched.", "eV": {"r²SCAN+rVV10": -1.29, "HSE06-D3(BJ)": -1.66, "rev-vdW-DF2": -1.51, "RPBE": 0.05, "ωB97M-V": -1.81}, "agreement": "The slab's 4 methods with dispersion agree on the sign, and span 0.52 eV, or 40% of r²SCAN+rVV10's value. RPBE, without dispersion, has the opposite sign to r²SCAN+rVV10.", "zero_point_term_to_add_eV": {"r²SCAN+rVV10": 0.01}}, {"quantity": "reaction energy", "definition": "The energy of the surface after the step less that of the reactants apart. It's negative where the step releases energy.", "eV": {"r²SCAN+rVV10": -3.12, "HSE06-D3(BJ)": -3.5, "rev-vdW-DF2": -3.14, "RPBE": -1.62, "ωB97M-V": -3.69}, "agreement": "The slab's 4 methods with dispersion agree on the sign, and span 0.57 eV, or 18% of r²SCAN+rVV10's value. RPBE, without dispersion, has the same sign as r²SCAN+rVV10.", "zero_point_term_to_add_eV": {"r²SCAN+rVV10": 0.04}}], "states": {"about": "All of these are r²SCAN+rVV10's, unless a key names another method. An atom's number is its place in the cell, and a bonded neighbour is any atom within about 1.3 times the sum of the covalent radii, which at a saddle can be a mere contact. Energies count from the surface before the step, with any arriving gas far away. Bader's charges are left out where their basins were doubtful, and on a slab with covalent bonds between like atoms, where their signs can mislead. Löwdin's are on another scale, and are too positive by the electrons that their orbitals miss, as their mean shows. Atoms' moments are Hirshfeld's. A slab's gap and edges are those of the whole thin slab at its k-points, surface states and underside included, so they aren't the material's own. Those points omit Γ, so they can overstate even the slab's gap, and serve only to compare states. Where a molecule has no bound empty level, its LUMO is a state of its box. The dipole is the whole cell's, and is positive where its positive end is on top.", "in_order": [{"state": "the surface before the step", "is": "a minimum", "bonded_neighbours_Å": {"Si23": "Si55 2.37, Si54 2.38, Si27 2.50", "Si24": "Si55 2.37, Si56 2.38, Si28 2.50"}, "loewdin_charges_e": {"Si23": 0.04, "Si24": 0.04, "mean of all atoms": 0.04}, "moments_muB": {"cell": 0.0, "Si24": -0.59, "Si23": 0.59}, "gap_eV": {"r²SCAN+rVV10": 1.2, "HSE06-D3(BJ)": 1.56}, "band_edges_from_the_vacuum_eV": {"r²SCAN+rVV10": {"highest_filled": -5.09, "lowest_empty": -3.89}, "HSE06-D3(BJ)": {"highest_filled": -5.27, "lowest_empty": -3.71}}, "dipole_e_Å": 0.45}, {"state": "the arriving gas", "is": "a molecule of Si₂Cl₆", "lengths_Å": {"Si295–Si296": 2.33}, "bonded_neighbours_Å": {"Si295": "Cl300 2.03, Cl302 2.03, Cl301 2.03, Si296 2.33", "Si296": "Cl297 2.03, Cl298 2.03, Cl299 2.03, Si295 2.33"}, "loewdin_charges_e": {"Si295": 0.91, "Si296": 0.91, "mean of all atoms": 0.08}, "homo_lumo_gap_eV": {"r²SCAN+rVV10": 6.07, "HSE06-D3(BJ)": 6.81}}, {"state": "the adsorbed complex", "is": "a minimum off the path, the lowest that was found with the gas whole, which may lie at another site", "energy_eV": -1.29, "lengths_Å": {"Si295–Si296": 2.36, "Si296–Si23": 2.32, "Cl300–Si24": 2.3}, "bonded_neighbours_Å": {"Si23": "Si296 2.32, Si55 2.37, Si54 2.40, Si27 2.49", "Si24": "Cl300 2.30, Si55 2.37, Si56 2.39, Si28 2.49", "Si295": "Cl302 2.03, Cl301 2.04, Cl300 2.24, Si296 2.36", "Si296": "Cl298 2.07, Cl299 2.20, Cl297 2.41, Si23 2.32, Si295 2.36", "Cl300": "Si295 2.24, Si24 2.30"}, "loewdin_charges_e": {"Si23": 0.06, "Si24": 0.28, "Si295": 0.86, "Si296": 0.66, "Cl300": -0.05, "mean of all atoms": 0.04}, "gap_eV": {"r²SCAN+rVV10": 1.39, "HSE06-D3(BJ)": 1.82}, "dipole_e_Å": 0.07, "other_bonds_since_the_reactants": "Si24–Cl300 formed"}, {"state": "the surface after the step", "is": "a minimum", "energy_eV": -3.12, "lengths_Å": {"Si295–Si24": 2.33, "Si296–Si23": 2.35, "Si295–Si296": 4.64}, "bonded_neighbours_Å": {"Si23": "Si296 2.35, Si55 2.39, Si54 2.39, Si27 2.53", "Si24": "Si295 2.33, Si55 2.40, Si56 2.40, Si28 2.50", "Si295": "Cl301 2.05, Cl302 2.05, Cl300 2.07, Si24 2.33", "Si296": "Cl297 2.05, Cl299 2.05, Cl298 2.07, Si23 2.35"}, "loewdin_charges_e": {"Si23": -0.01, "Si24": 0.0, "Si295": 0.91, "Si296": 0.91, "mean of all atoms": 0.04}, "gap_eV": {"r²SCAN+rVV10": 1.42, "HSE06-D3(BJ)": 1.86}, "band_edges_from_the_vacuum_eV": {"r²SCAN+rVV10": {"highest_filled": -5.42, "lowest_empty": -4.0}, "HSE06-D3(BJ)": {"highest_filled": -5.67, "lowest_empty": -3.81}}, "dipole_e_Å": 0.12}]}, "structures": {"about": "Positions in Å of the reacting groups and the atoms that hold them, with the vacuum along +z. The slab is periodic in its plane, so two bonded atoms may be printed a cell apart. The minima and saddles are r²SCAN+rVV10's.", "the surface before the step": "Si23 7.70 10.65 13.69; Si24 11.52 10.65 13.70; Si27 7.75 13.15 13.56; Si28 11.47 13.15 13.56; Si54 5.76 9.87 12.55; Si55 9.61 9.83 12.54; Si56 13.46 9.87 12.55", "the surface after the step": "Si23 7.67 10.61 13.72; Si24 11.53 10.69 13.71; Si27 7.74 13.13 13.60; Si28 11.47 13.18 13.52; Si54 5.74 9.89 12.51; Si55 9.60 9.83 12.56; Si56 13.47 9.89 12.56; Si295 11.84 10.64 16.02; Si296 7.39 9.37 15.70; Cl297 6.84 10.48 17.32; Cl298 5.88 7.98 15.44; Cl299 9.04 8.23 16.13; Cl300 13.37 11.96 16.43; Cl301 12.38 8.86 16.87; Cl302 10.21 11.43 16.98"}, "run_times": ["relaxations with the learned potential PET-MAD and D3(BJ) (294 atoms): 71 s on 8 vCPUs (AMD EPYC).", "r²SCAN+rVV10 relaxation in our DFT code, with the learned potential PET-MAD choosing the steps, 5 runs (294 atoms): 147 to 1,146 s each on 16 vCPUs (AMD EPYC, Intel Xeon).", "a run of our DFT code that needed more memory, 9 runs (294 to 302 atoms): 165 to 494 s each on 16 vCPUs (AMD EPYC, AMD EPYC 9755, Intel Xeon).", "r²SCAN+rVV10 single point in our DFT code, with a search for lower electronic states, 8 runs (294 to 302 atoms): 193 to 790 s each on 32 vCPUs (AMD EPYC, Intel Xeon).", "search for the step's paths with the learned potential PET-MAD and D3(BJ), 2 runs (302 atoms): 5,792 to 18,276 s each on 16 vCPUs (AMD EPYC).", "r²SCAN+rVV10 relaxation of a molecule in our DFT code, with the learned potential PET-MAD choosing the steps (8 atoms): 15 s on 8 vCPUs (AMD EPYC).", "r²SCAN+rVV10 single point of a molecule in our DFT code, with a search for lower electronic states (8 atoms): 18 s on 8 vCPUs (AMD EPYC).", "r²SCAN+rVV10 search for saddles and their ends in our DFT code, with the learned potential PET-MAD choosing the steps, 2 runs (302 atoms): 6,233 to 54,209 s each on 32 vCPUs (Intel Xeon).", "r²SCAN+rVV10 relaxation in our DFT code, with the learned potential PET-MAD choosing the steps, 3 runs (302 atoms): 168 to 568 s each on 32 vCPUs (AMD EPYC, Intel Xeon).", "search for the lowest product with the learned potential PET-MAD and D3(BJ) (302 atoms): 978 s on 16 vCPUs (AMD EPYC).", "rev-vdW-DF2 single point of a molecule in our DFT code, with a search for lower electronic states (8 atoms): 18 s on 8 vCPUs (AMD EPYC).", "RPBE single point of a molecule in our DFT code, with a search for lower electronic states (8 atoms): 8 s on 8 vCPUs (AMD EPYC).", "HSE06-D3(BJ) single point of a molecule in our DFT code, with a search for lower electronic states (8 atoms): 22 s on 8 vCPUs (AMD EPYC).", "ωB97M-V single point of a molecule in our DFT code, with a search for lower electronic states (8 atoms): 125 s on 8 vCPUs (Intel Xeon).", "rev-vdW-DF2 single point in our DFT code, with a search for lower electronic states, 4 runs (294 to 302 atoms): 174 to 420 s each on 32 vCPUs (AMD EPYC, Intel Xeon).", "RPBE single point in our DFT code, with a search for lower electronic states, 4 runs (294 to 302 atoms): 296 to 1,126 s each on 16 vCPUs (AMD EPYC, Intel Xeon, Intel Xeon Platinum 8488C).", "HSE06-D3(BJ) single point in our DFT code, with a search for lower electronic states (294 atoms): 47 s on one H200.", "ωB97M-V single point in our DFT code, with a search for lower electronic states (294 atoms): 289 s on one H200.", "HSE06-D3(BJ) single point in our DFT code, with a search for lower electronic states (302 atoms): 2,090 s on 32 vCPUs (Intel Xeon).", "a run of our DFT code that needed more memory (302 atoms): 2,335 s on 32 vCPUs (Intel Xeon).", "ωB97M-V single point in our DFT code, with a search for lower electronic states (302 atoms): 2,656 s on 60 vCPUs (AMD EPYC).", "r²SCAN+rVV10 force constants by finite differences in our DFT code, 4 runs (294 to 302 atoms): 2,742 to 7,018 s each on 16 vCPUs (AMD EPYC, Intel Xeon).", "r²SCAN+rVV10 force constants by finite differences in our DFT code (8 atoms): 120 s on 8 vCPUs (AMD EPYC).", "HSE06-D3(BJ) single point in our DFT code, with a search for lower electronic states, 2 runs (302 atoms): 50 to 54 s each on one H100.", "ωB97M-V single point in our DFT code, with a search for lower electronic states, 2 runs (302 atoms): 237 to 256 s each on one H100."]}